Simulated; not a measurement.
{"formula": "C10H14B2CdCl4N2O4", "space_group": "P-1", "property": "point defect", "of": {"defect": "F on O's site", "site": ["O", "2i", 0.198, 0.2047, 0.5034]}, "method": {"name": "r²SCAN+rVV10 supercell at one k-point, searched from several starting structures in PBEsol, relaxed in VASP, given its energies by single points in our DFT code, corrected for its size, and set against HSE06's band edges", "program": "VASP 6.6.1 for the supercells' structures, with our DFT code for their energies, our DFT code for the band edges and the permittivity, and pydefect 0.10.1 for the correction", "known_error": "Twenty donors' levels were 0.15 eV from measured ones on average, but the seven deeper than 0.1 eV were 0.4 off and the worst 1.4; formation energies were 0.5 eV off for Schottky and Frenkel pairs, nearly all in halides, and a like calculation of neutral oxygen vacancies was 0.8 eV off. All those tests but the oxygen vacancies' had VASP's energies for the supercells, and not our DFT code's. The cells weren't relaxed again in our DFT code, which would usually change the energies only slightly."}, "notes": ["The remaining notes are on the crystal's structure and ground state.", "The gap in r²SCAN+rVV10 is typically 20 to 30% too narrow, by our tests."], "caution": "Some of these results are doubtful; see the notes after them.", "values": {"host_band_gap_eV": 3.58, "stable_charges": [1, 0], "further_charges_may_be_stable": true, "transition_levels": [{"charges": "+1/0", "above_valence_band_eV": null, "below_conduction_band_eV": null}], "formation_energy_with_fermi_level_at_valence_band_top_eV": {"+1": -1.11, "0": null}, "formation_energy_with_fermi_level_in_mid_gap_eV": 0.68, "growth_for_these_energies": {"chemical_potentials_from_elements_at_0_K_eV": {"F": -3.43, "O": -2.75}, "in_equilibrium_with": ["the phases into which the crystal would decompose, in its place", "elemental C", "Cl₂ gas at 1000 K and 1 bar", "solid CH₄ from the Materials Project", "solid HBO₂ from the Materials Project", "solid NH₄Cl from the Materials Project", "solid B₂O₃ from the Materials Project", "solid NH₄BF₄ from the Materials Project"]}}, "structure": {"cell": {"a": 3.756, "b": 7.839, "c": 14.106, "alpha": 84.73, "beta": 81.66, "gamma": 79.11}, "sites": [["N", "2i", 0.4742, 0.3855, 0.7794], ["H", "2i", 0.0525, 0.0433, 0.3113], ["H", "2i", 0.1099, 0.1098, 0.5451], ["H", "2i", 0.3062, 0.5107, 0.4519], ["H", "2i", 0.3257, 0.2248, 0.2034], ["H", "2i", 0.399, 0.2821, 0.8232], ["H", "2i", 0.4707, 0.5243, 0.897], ["H", "2i", 0.5124, 0.7512, 0.3394], ["Cd", "1a", 0, 0, 0], ["B", "2i", 0.1851, 0.1916, 0.409], ["C", "2i", 0.3037, 0.345, 0.3378], ["C", "2i", 0.3574, 0.4962, 0.3755], ["C", "2i", 0.3621, 0.3369, 0.2381], ["C", "2i", 0.4678, 0.6306, 0.3156], ["C", "2i", 0.4767, 0.4737, 0.1805], ["O", "2i", 0.0696, 0.0523, 0.3799], ["O", "2i", 0.198, 0.2047, 0.5034], ["Cl", "2i", 0.0953, 0.0449, 0.8088], ["Cl", "2i", 0.3858, 0.2373, 0.0027]], "relaxed_in": "r²SCAN+rVV10", "starting_structure": "a measured one from the Crystallography Open Database"}, "ground_state": {"method": "r²SCAN+rVV10", "program": "our DFT code", "energy_above_hull_meV_per_atom": 184, "magnetic_order": "none"}, "notes_on_the_results": {"notes": ["Charges from +1 to −1 were calculated, in a supercell of 111 atoms whose images lie 9.3 Å apart. There, at one mean-value k-point, away from Γ, VASP relaxed ten defect structures with PBEsol, and then, with r²SCAN+rVV10, the best at each charge that the defect held. A relaxation stops, often at its first step in the second functional, once it is predicted to gain under 4 meV more in the first or 8 meV in the second, and that gain is counted. One that runs out of steps may have up to 50 meV left. The size correction (after Kumagai and Oba) uses a static permittivity of 4.4 to 6.0 by axis. Of two sites it is on the one that is lowest at a charge of +1, by 0.18 eV in PBEsol. Its other charges were started only there, and on another site its levels may differ.", "Aligned by the mean electrostatic potential, HSE06's valence-band top lies 0.53 eV below r²SCAN+rVV10's, and its conduction-band bottom 0.39 eV above r²SCAN+rVV10's, whose gap is 2.65 eV with the supercell's settings. Unless it is said below, a deep level stays put while those edges move, so its depth changes by that edge's shift.", "The formation energies and levels are from single points in our DFT code with r²SCAN+rVV10, at the same k-point, on the structures that VASP relaxed: the perfect cell's and the defect's at a charge of +1. The elements' energies are our DFT code's too, as the chemical potentials are. The structures, the spins, the orbitals that decide which states count, the trapped electron's binding and the band masses are VASP's. So are r²SCAN's own gap and band edges above.", "The level (+1/0) isn't settled: at a charge of 0, the search for a trapped electron found only one that has at most a quarter of its orbital on any one atom, and whose depth this method can't give. Such a carrier can still be a small polaron that one atom shares with its neighbours. By r²SCAN or r²SCAN+rVV10, with the self-interaction taken out, most that we examined had over two thirds of their orbital on seven atoms. It isn't known whether the defect can turn negative.", "At a charge of +1, it has 1 B at 1.37 Å, where O had 1 H at 0.98 Å and 1 B at 1.35 Å (of which 1 H is now 1.82 Å away), and 2 H atoms have moved 0.7 to 0.8 Å off their sites.", "By these energies the crystal can't form from Cl₂, H₂, N₂ and O₂ at 1000 K and 1 bar (−1.20 eV for Cl, −0.71 eV for H, −1.03 eV for N and −1.10 eV for O), so, of the growths that its competing phases allow, the one that needs the least of those gases is taken, whether or not it is the best. These energies put the crystal 184 meV per atom above its competing phases of other formulas, so it is taken as level with them, which narrows the chemical potentials' range or fixes them.", "At a charge of −1 the extra electrons spread widely from each of the search's usual starting structures that settled in PBEsol, whose conduction band lies too low. So three distorted starting structures were relaxed again at a k-point where that band lies 0.07 eV higher. None gave a settled structure with those electrons localised in the gap. A DX centre isn't ruled out.", "These further numbers aren't settled. At a charge of 0 the search for a trapped electron found one that is bound by 1.41 eV, but only 24% of it lies on its leading atom. The distortion that traps the electron costs 0.61 eV, so that its light would peak at 1.55 eV.", "These numbers aren't settled, and are only for information. With the Fermi level at the valence-band top, the formation energy came out at 2.22 eV or less at a charge of 0. A bound isn't a run's energy, but that of the next charge with a weakly bound carrier added.", "With the Fermi level less than 1.11 eV above the valence-band top its energy is below zero, so it would form until it had pushed the Fermi level back. No growth is in equilibrium with so unstable a crystal. Its own atoms' chemical potentials are on average 0.18 eV higher than those that are used, and one element's may be many times that, which would shift the formation energies, but not the levels. The supercell's shape and volume were held, and the strain around this F reaches its images, so the formation energies may be too high or too low.", "Only the nearest neighbours are listed, so longer bonds may be left out. HSE06 often makes so wide a gap too narrow, by a few tenths of an eV or, in the widest, by over 2 eV, so levels may lie further from one edge or both than is given, and one just inside the true gap may be missed. The edges' error also passes into the formation energies of charged states, and of those with a shallow or localised carrier."]}, "run_times": {"this_property": ["Our DFT code, r²SCAN single point, 2 runs (37 atoms): 8 s (24 k-points) and 15 s (108 k-points) on 16 vCPUs (AMD EPYC).", "Our DFT code, r²SCAN single point with band energies, 3 runs (37 atoms, 24 k-points): from 8 s (bands at 15 k-points) to 13 s (bands at 94 k-points) on 16 vCPUs (AMD EPYC), summing to 30 s.", "Our DFT code, HSE06 single point with band energies (37 atoms, 24 k-points, bands at 4 k-points): 4.9 min on 16 vCPUs (AMD EPYC).", "Our DFT code, r²SCAN single point with band energies (37 atoms, 56 k-points, bands at 4 k-points): 7 s on 16 vCPUs (AMD EPYC).", "Our DFT code, r²SCAN DFPT Γ-point phonons, permittivity and Born charges with their ground state (37 atoms, 42 k-points, further k-points of its own for the field's response): 89 s on 16 vCPUs (AMD EPYC).", "pydefect, finite-size charge corrections, 23 runs: 2 to 5 s each on 4 vCPUs (AMD EPYC), summing to 65 s.", "Our DFT code, r²SCAN+rVV10 single point, 2 runs (111 atoms, 1 k-point): 35 s and 42 s (charged cell) on 4 vCPUs (Intel Xeon).", "Our DFT code, r²SCAN+rVV10 single point with band energies (37 atoms, 56 k-points, bands at 4 k-points): 39 s on 4 vCPUs (Intel Xeon).", "Its runs, timed or not, include those on the perfect crystal, and any on an element, but not those behind its hull of competing phases."]}}